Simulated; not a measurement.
{"formula": "Rb6U2Mo4O21", "space_group": "P-1", "property": "refractive index and optical absorption", "method": {"name": "r²SCAN with spin–orbit coupling, by independent particles, with the shift that would give HSE06's gap without the coupling, and without excitons, local fields or phonons", "program": "dft", "known_error": "In our tests it missed 15 measured gaps of compounds of Tl, Pb or Bi by 0.4 eV on average, mostly too low, and eight refractive indices were 4% too high."}, "notes": ["Each transition is smeared by 0.1 eV, which limits how well an onset is placed.", "The onsets share the error of HSE06's gap.", "The remaining notes are on the crystal's structure and ground state.", "Where empty 5f levels set the gap, that in r²SCAN can be far narrower than a hybrid functional's, and we haven't tested it against measurement.", "With spin–orbit coupling a gap in r²SCAN is usually too narrow, so it needn't be nearer the real one than the gap without."], "caution": "Some of these results are doubtful; see the notes after them.", "values": {"refractive_index_at_long_wavelengths": 1.84, "electronic_permittivity": 3.38, "refractive_index_at_589_nm": 1.88, "refractive_index_at_589_nm_by_polarisation": {"at 41° from a": 1.86, "at 16° from c": 1.88, "at 50° from b": 1.89}, "birefringence_at_long_wavelengths": 0.03, "birefringence_at_589_nm": 0.027, "abbe_number": 28, "onset_of_direct_absorption_at_1_per_μm_eV": 3.75, "onset_above_band_gap_eV": 0.03, "onset_of_direct_absorption_at_10_per_μm_eV": 4.82, "direct_absorption_at_589_nm_per_μm": 0, "efficiency_of_an_ideal_solar_cell_0.5_μm_thick_by_direct_absorption_percent": 0.4}, "structure": {"cell": {"a": 10.151, "b": 10.174, "c": 13.246, "alpha": 76.83, "beta": 76.2, "gamma": 65.18}, "sites": [["Rb", "2i", 0.0329, 0.281, 0.4305], ["Rb", "2i", 0.1143, 0.333, 0.7764], ["Rb", "2i", 0.1997, 0.9454, 0.9403], ["Rb", "2i", 0.3023, 0.5475, 0.0638], ["Rb", "2i", 0.4147, 0.1353, 0.2199], ["Rb", "2i", 0.4465, 0.725, 0.4308], ["U", "2i", 0.0875, 0.9435, 0.2685], ["U", "2i", 0.2963, 0.6629, 0.7317], ["Mo", "2i", 0.0506, 0.2883, 0.0927], ["Mo", "2i", 0.2605, 0.5, 0.3765], ["Mo", "2i", 0.309, 0.0442, 0.5954], ["Mo", "2i", 0.4777, 0.2361, 0.8631], ["O", "2i", 0.0144, 0.7529, 0.0029], ["O", "2i", 0.081, 0.8696, 0.157], ["O", "2i", 0.0937, 0.5993, 0.8177], ["O", "2i", 0.1087, 0.9998, 0.3816], ["O", "2i", 0.1135, 0.1207, 0.6314], ["O", "2i", 0.1085, 0.8643, 0.7659], ["O", "2i", 0.1588, 0.3862, 0.0295], ["O", "2i", 0.171, 0.1227, 0.1605], ["O", "2i", 0.1796, 0.6951, 0.3612], ["O", "2i", 0.1896, 0.4322, 0.5007], ["O", "2i", 0.2142, 0.4379, 0.2813], ["O", "2i", 0.247, 0.6503, 0.6121], ["O", "2i", 0.3519, 0.0879, 0.4596], ["O", "2i", 0.354, 0.8482, 0.2214], ["O", "2i", 0.3681, 0.6659, 0.8454], ["O", "2i", 0.3735, 0.85, 0.6343], ["O", "2i", 0.377, 0.1201, 0.667], ["O", "2i", 0.3761, 0.401, 0.7851], ["O", "2i", 0.3824, 0.1198, 0.8988], ["O", "2i", 0.4551, 0.4463, 0.3632], ["O", "2i", 0.4819, 0.7274, 0.0268]], "relaxed_in": "r²SCAN", "starting_structure": "a calculated one from the Materials Project"}, "ground_state": {"method": "r²SCAN", "program": "dft", "energy_above_hull_meV_per_atom": 0, "magnetic_order": "none"}, "notes_on_the_results": {"notes": ["Every transition is moved up by 1.57 eV, which without the coupling would make the least direct gap 4.16 eV, as in HSE06. The coupling narrows r²SCAN's least direct gap by 0.41 eV, to 2.18 eV, which the shift makes 3.75 eV. It narrows r²SCAN's band gap by 0.42 eV, and the same change turns the 4.14 eV in HSE06 into 3.72 eV.", "Some polarisation reaches 1 per μm at 3.75 eV, and at 4.52 eV all of them do, a spread of 0.77 eV. The first polarisation lies at 55° from b and the last at 23° from c, 89° apart.", "Up to 11 eV, the mean ε₂, smoothed by 0.1 eV, has peaks of 1.0 at 5.0 eV, 4.3 at 6.9 eV, 4.1 at 8.8 eV and 4.0 at 10.1 eV.", "Without the coupling, by the same functional and shift, absorption would reach 1 per μm at 4.16 eV, which is 0.02 eV above its band gap of 4.14 eV; the spread between polarisations would be 0.25 eV; the index at 589 nm would be 1.88; the Abbe number would be 28.8; a film's efficiency would be 0.0%.", "With an empty 5f shell, the real absorption can begin far under HSE06's gap. UO₃'s begins about 1 eV under it (Wei et al., Chem. Sci. 16, 6744, 2025), and uranyl salts absorb from 2.5 eV (Skrodzki et al., Sci. Rep. 8, 11629, 2018), though our HSE06 gives UO₂F₂ a gap of 5.0 eV. r²SCAN misplaces the f levels of uranium, so the transitions from or to them are unreliable.", "A uranyl group also absorbs light from about 2.5 eV (Skrodzki et al., 2018, Sci. Rep. 8, 11629), by an excitation within the group, which a band gap leaves out.", "The remaining notes are on the crystal's structure and ground state.", "The ground state's band edges weren't searched for again with spin–orbit coupling, so its gap with that may be too wide."]}, "run_times": {"this_property": ["r²SCAN single point (66 atoms, 12 k-points): 23 s on 16 vCPUs (Intel Xeon).", "HSE06 single point with band energies (66 atoms, 4 k-points, bands at 8 k-points): 21 min on 32 vCPUs (Intel Xeon).", "r²SCAN+SOC single point with band energies (66 atoms, 12 k-points, with a search for the band edges over many further k-points): 2.9 min on 16 vCPUs (Intel Xeon).", "r²SCAN+SOC single point with independent-particle optics (66 atoms, 8 k-points, 64-point k-mesh for the optics, 644 empty bands): 1.9 h on 32 vCPUs (AMD EPYC).", "r²SCAN single point with independent-particle optics, 2 runs (66 atoms, 586 bands): 2.0 min (18 k-points, k·p interpolation between the k-points) and 4.6 min (8 k-points, 64-point k-mesh for the optics) on 16 vCPUs (Intel Xeon).", "Together these used 75 vCPU-hours."]}}